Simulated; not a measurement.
{"formula": "LaYC", "space_group": "Pmmn", "property": "optical response and colour of a metal", "method": {"name": "r²SCAN+rVV10", "program": "dft", "known_error": "In our tests on 21 metals, its reflectance near 633 nm missed the measured one by 4 percentage points in the median, but by 19 to 28 in copper, TiN and AuAl₂, and in an earlier test by 38 in VN."}, "notes": ["The spectrum is that of independent particles, without local fields or spin–orbit coupling. The free electrons' damping isn't calculated, but taken as 0.1 eV. The transitions between bands are smeared by 0.1 eV, and their lifetimes, which would smooth peaks and dips, are left out.", "A reflectance is a flat surface's at normal incidence, and the colour is that of its mirror reflection in daylight. They and ε are means over polarisations. The film is free-standing and has that mean ε, and the sunlight is AM1.5G. The sphere is far smaller than the wavelength, and a value for a range is a mean over photon energy. The dip is the lowest clear local minimum from 390 to 750 nm, and its place is only rough.", "These are the figures of the magnetic order that is given, and can change much with that order. The plasma energy and colour can be far off if the moments are false. Local fields would change ε most for light polarised perpendicular to its layers. r²SCAN+rVV10 misplaces the f levels of La, so the transitions from or to them are unreliable.", "The lowest plasmon is taken as the first energy at which ε₁ rises through zero with an ε₂ under 2, or under 5 if that zero is sharp. The strongest peak of energy loss can lie far higher."], "caution": "The crystal's structure or ground state is in some doubt; see the notes after the results.", "values": {"unscreened_plasma_energy_of_free_electrons_eV": 2.68, "least_unscreened_plasma_energy_over_polarisations_eV": 1.83, "polarisation_of_plasmon_and_onset": "along b", "lowest_plasmon_eV": 5.31, "interband_onset_eV": null, "reflectance_percent": {"450 nm": 42, "550 nm": 41, "633 nm": 40, "650 nm": 40}, "permittivity_at_633_nm": {"ε1": 6.5, "ε2": 12}, "dip_in_reflectance": {"wavelength_nm": 740, "reflectance_percent": 39}, "interband_ε2": {"0.5 eV": 17, "0.75 eV": 13, "1 eV": 15, "1.25 eV": 12, "1.5 eV": 11, "2 eV": 12, "3 eV": 11, "5 eV": 5.2}, "colour_CIELAB": {"L*": 70, "a*": 1, "b*": -1, "C*": 2}, "sunlight_absorbed_by_an_opaque_piece_percent": 57, "daylight_through_a_10_nm_film_percent": 35, "width_of_hyperbolic_range_eV": 0.0, "absorption_of_a_small_sphere_in_water_um2_per_um3": {"400 to 700 nm": 17, "700 to 1350 nm": 7.8}, "mean_interband_ε2_from_800_to_2500_nm": 13}, "structure": {"origin_choice": 2, "cell": {"a": 3.66, "b": 5.087, "c": 8.201}, "sites": [["La", "2a", 0.25, 0.25, 0.1687], ["Y", "2a", 0.25, 0.25, 0.5903], ["C", "2b", 0.25, 0.75, 0.6185]], "relaxed_in": "r²SCAN+rVV10", "starting_structure": "a calculated one from the Alexandria database"}, "ground_state": {"method": "r²SCAN+rVV10", "program": "dft", "energy_above_hull_meV_per_atom": 31, "magnetic_order": "ferromagnetic", "kind_of_order_is_decided_in_this_method": false}, "notes_on_the_results": {"notes": ["The free electrons' plasma energy is 2.68 eV (2.7 along a, 3.3 along b and 1.8 along c). The plasmon is given for light polarised along b, where the crystal conducts best. That polarisation's ε₁ first rises through zero at 0.84 eV, but with an ε₂ of 17 that is too damped to count as a plasmon. The lowest zero that is sharp, or has little loss, is the plasmon at 5.31 eV. By axis, the lowest plasmons are: 5.42 eV (a zero at 0.85 eV is too damped) along a, 5.31 eV (a zero at 0.84 eV is too damped) along b and none under 8 eV (a zero at 0.51 eV is too damped) along c.", "Up to 8 eV, the mean ε₂ of the transitions between bands has a local peak of 5.1 at 6.2 eV. For light polarised along b, the ε₂ of the transitions between bands is already over 1 at 0.3 eV, the lowest energy that is looked at, so no onset is given. A clear window, in which it stays under 1 just above the plasmon, is looked for only where the plasmon lies under 5 eV.", "At 633 nm, depending on the polarisation, it reflects 39% along a, 38% along b and 43% along c, a contrast of 5 points.", "The absorption of a small sphere of it in water has no strong, clear peak between 0.5 and 5 eV, but rises to 69 μm² per μm³ by 5 eV. The sphere's plasmon needs ε₁ near −3.5 and a small ε₂.", "From 6.19 eV to 7.38 eV, ε₁ is negative for one polarisation and positive for another, and that is the widest of several such stretches. But to count as hyperbolic it has to be larger in size than ε₂ in both, and no such range is 0.05 eV wide. Within that stretch it comes nearest at 7.19 eV, where ε is −1.2 + 3.8i along a, 1.8 + 4.8i along b and −1.5 + 4.2i along c.", "The remaining notes are on the crystal's structure and ground state.", "The magnetic order is undecided, since no order with opposed spins was tried. DFT often gives a metal weak moments that the real one lacks, so this one's may not be real."]}, "run_times": {"this_property": ["r²SCAN+rVV10 single point with independent-particle optics (6 atoms, 560 k-points, 280-point k-mesh for the optics, 105 bands, k·p interpolation between the k-points, spin-polarised): 46 s on 16 vCPUs (Intel Xeon)."]}}